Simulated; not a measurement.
{"formula": "Sc5Rh4Si10", "space_group": "P4/mbm", "property": "orbital make-up of the electronic states", "method": {"name": "r²SCAN, with Löwdin's projections of the states", "program": "our DFT code", "known_error": "In our tests on 61 crystals, our DFT code and VASP agreed within 0.05 eV on a centre and 1 point on a share nine times in ten, but another choice of orbitals often changes a share by 10 to 60% of itself, and typically moves a centre by 0.1 eV, or by 0.3 for an early metal's d and 0.7 for a metal's p."}, "notes": ["Our DFT code projects the states on free atoms' orbitals, made orthogonal by Löwdin's method, and our own script averages over energy, so counts and shares are approximate.", "A shell's centre is the mean energy of the middle 80% of its filled states, over all its element's atoms, and its marks are the means around their 10% and 90% points. Its count includes its share of the bonds, so a formally empty shell has one too.", "Energies are from the Fermi level, and states are counted down to −12 eV, or −17 for Sc 3d and Si 3p. A shell may have gaps between its marks, so its centre is a mean and needn't be a level. Weight in a distant band can pull a mark far out, and the centre too.", "Densities of states are of both spins, and are converged to about 5%, except beside narrow peaks and in dips. Those at the Fermi level are averaged over about 0.1 eV, so beside a steep edge they take in its tail.", "The rest of the states lies in shells that aren't named, such as most elements' outer s, or in no orbital, as between the atoms. Most metals' empty p shells aren't projected on, so their neighbours' counts and shares take in part of that weight.", "The d shell of Sc is wide enough to take in part of the neighbours' states, so its weight in the filled states and at the Fermi level can be too high."], "values": {"filled_shells": {"Sc 3d": {"electrons_per_atom": 1.9, "centre_eV": -2.31, "lower_mark_eV": -7.0, "upper_mark_eV": -0.4}, "Rh 4d": {"electrons_per_atom": 8.4, "centre_eV": -3.72, "lower_mark_eV": -5.8, "upper_mark_eV": -1.6}, "Si 3p": {"electrons_per_atom": 2.9, "centre_eV": -3.69, "lower_mark_eV": -7.7, "upper_mark_eV": -1.0}}, "states_at_the_fermi_level_per_eV_per_atom": 0.39, "mean_states_per_eV_per_atom_in_ranges_from_the_fermi_level": {"−1.5 to 0 eV": 0.47, "−0.3 to 0 eV": 0.38, "0 to 0.3 eV": 0.38, "0 to 1.5 eV": 0.36}, "shares_at_the_fermi_level_percent": {"Sc 3d": 42, "Si 3p": 30, "Rh 4d": 16, "the rest": 12}, "states_at_the_fermi_level_per_eV_per_atom_of_its_element": {"Sc 3d": 0.62, "Rh 4d": 0.3, "Si 3p": 0.22}}, "structure": {"cell": {"a": 12.341, "c": 4.044}, "sites": [["Sc", "2a", 0, 0, 0], ["Sc", "4h", 0.1137, 0.6137, 0.5], ["Sc", "4h", 0.3256, 0.8256, 0.5], ["Rh", "8i", 0.0205, 0.2458, 0], ["Si", "4g", 0.4341, 0.9341, 0], ["Si", "8i", 0.1637, 0.7992, 0], ["Si", "8j", 0.0039, 0.1537, 0.5]], "relaxed_in": "r²SCAN", "starting_structure": "a calculated one from the Materials Project"}, "ground_state": {"method": "r²SCAN", "program": "our DFT code", "energy_above_hull_meV_per_atom": 32, "magnetic_order": "none"}, "notes_on_the_results": {"notes": ["Within 1.5 eV of the Fermi level the density of states, per eV and atom and averaged over about 0.1 eV, is highest (0.61) at the lower end of that range. Within 1.5 eV of the Fermi level it is lowest (0.24) at +0.60 eV."]}, "run_times": {"this_property": ["Our DFT code, r²SCAN single point with density of states (38 atoms, 81 k-points, 576-point k-mesh for the density of states): 1.7 min on 16 vCPUs (AMD EPYC)."]}}